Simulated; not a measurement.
{"formula": "BiCu2RuO6", "space_group": "C2/c", "property": "Mössbauer parameters", "of": {"nucleus": "99Ru"}, "method": {"name": "r²SCAN", "program": "dft", "known_error": "In our tests its isomer shifts missed 11 measured ones by 0.06 mm/s on average, of a range of 1.9."}, "notes": ["The parameters are for atoms at rest. Velocities are for the γ ray of 89.4 keV. They are calculated without the U, on the structure and in the magnetic order that r²SCAN+U gave. The coupling is eQVzz, for the excited level's tabulated quadrupole moment Q of +231 mb (Stone, IAEA, INDC(NDS)-0833, 2021).", "The hyperfine field rests on the calculated magnetic order, leaves out its orbital and dipolar parts, which can be as large, and isn't given as a value. In our tests on two oxides, with parallel spins, it was 0.9 and 2.9 times the measured one.", "The isomer shift is against Ru metal, from the density at the nucleus by a straight line that is fitted to the measured shifts of 11 sites. Four of those are complex ions, which we calculated in salts of our own choice. We haven't compared this nucleus's calculated couplings with measured ones.", "Spin–orbit coupling is left out, which can move the gradients at and beside Bi. In our tests it moved some heavy elements' by next to nothing, and Bi's in Bi₂Se₃ by over half.", "The gradients are those of the magnetic state, whose order, uneven filling of the orbitals or slight distortion can give a site a gradient or an asymmetry that the structure's symmetry forbids.", "The gradient at Ru depends on how its open d shell is filled, which spin–orbit coupling, left out here, can change. In our tests on four salts of Fe with nearly degenerate d orbitals, the splittings were mostly 1.6 to 3 times too large.", "The remaining notes are on the crystal's structure and ground state.", "The magnetic orders were compared without spin–orbit coupling, which is strong on Ru, and can change which is lowest.", "r²SCAN+U can choose the wrong magnetic order, or give one to a crystal that really has none.", "Where Cu is beyond divalent, the gap and the moments can be false: r²SCAN with a U gave both to LaCuO₃, whose films are paramagnetic metals (Wang et al., arXiv:2504.07369, 2025)."], "caution": "Some of these results are doubtful; see the notes after them.", "values": {"sites": {"Ru": {"isomer_shift_mm_per_s": 0.04, "quadrupole_coupling_mm_per_s": 0.24, "Vzz_1e21_V_per_m2": 3.08, "asymmetry": 0.15, "Vzz_axis": "towards a neighbouring O", "contact_hyperfine_field_T": null}}}, "structure": {"cell": {"a": 8.789, "b": 10.65, "c": 5.486, "beta": 91.93}, "sites": [["Bi", "4e", 0, 0.1438, 0.25], ["Cu", "8f", 0.1969, 0.4104, 0.3058], ["Ru", "4e", 0, 0.6881, 0.25], ["O", "8f", 0.1085, 0.2943, 0.0677], ["O", "8f", 0.1251, 0.1808, 0.6072], ["O", "8f", 0.1434, 0.4365, 0.6522]], "relaxed_in": "r²SCAN+U (U = 3 eV on Cu)", "starting_structure": "a calculated one from the Alexandria database"}, "ground_state": {"method": "r²SCAN+U", "program": "dft", "energy_above_hull_meV_per_atom": 127, "magnetic_order": "ferrimagnetic"}, "notes_on_the_results": {"notes": ["At Ru the calculation gives a contact hyperfine field of −42.8 T, counted as positive along the crystal's net spin moment.", "By Löwdin's projections, Ru's d orbitals hold 5.97 electrons, and dxy + dx²−y² − (dxz + dyz)/2 − dz² is −0.01, with z along the axis of Vzz. These counts move charge from anions to cations, so they compare only between sites with like neighbours, and to about 0.03 electron. A positive imbalance makes Vzz more positive, but uneven p orbitals, which aren't counted, often outweigh it.", "By the DFT code in r²SCAN the crystal is a metal, with moments of up to 1.32 μB, so these values are of another state than the DFT code's in r²SCAN+U.", "The remaining notes are on the crystal's structure and ground state.", "The crystal's relaxation moved far from the starting structure.", "The electrons with a U may settle in several states, and this is the lowest that a search found in this cell.", "The crystal has moments on Ru, which has no U, and in our tests on such compounds the gap in r²SCAN+U was typically a third of HSE06's."]}, "run_times": {"this_property": ["r²SCAN single point (20 atoms, 48 k-points, spin-polarised): 58 s on 4 vCPUs (AMD EPYC).", "r²SCAN single point, 2 runs (20 atoms, 360 k-points, spin-polarised): 84 to 95 s each on 16 vCPUs (AMD EPYC).", "r²SCAN single point with electric field gradients, 2 runs (20 atoms, spin-polarised): 97 s (360 k-points) and 2.8 min (768 k-points) on 16 vCPUs (AMD EPYC).", "Together these used 2.0 vCPU-hours."]}}